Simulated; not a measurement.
{"formula": "CsAg2LaBr6", "space_group": "C2/m", "property": "electric field gradients and quadrupole couplings", "method": {"name": "r²SCAN+rVV10", "program": "dft", "known_error": "In our tests on 74 crystals, 83 quadrupole couplings of various elements lay typically 10% from the measured ones, and within 25% four times in five, though small ones can be far off."}, "notes": ["The gradients are for atoms at rest. Vzz is the tensor's principal value of largest size. A coupling is the size of eQVzz/h, for the isotope's tabulated quadrupole moment Q (Stone, IAEA, INDC(NDS)-0833, 2021). A site's number counts its element's sites in the structure's order.", "The remaining notes are on the crystal's structure and ground state.", "r²SCAN+rVV10 puts Cu's and Ag's filled d levels too high, so such a compound's gap is typically 1 to 2 eV too narrow, and can close."], "structure": {"cell": {"a": 9.367, "b": 11.117, "c": 7.102, "beta": 92.96}, "sites": [["Cs", "2a", 0, 0, 0], ["Ag", "4h", 0, 0.3677, 0.5], ["La", "2b", 0, 0.5, 0], ["Br", "4i", 0.2831, 0, 0.6836], ["Br", "8j", 0.1583, 0.3136, 0.7991]], "relaxed_in": "r²SCAN+rVV10", "starting_structure": "a calculated one from the Alexandria database"}, "values": {"sites": {"Cs": {"Vzz_1e21_V_per_m2": -4.87, "asymmetry": 0.7, "isotope": "133Cs", "quadrupole_coupling_size_MHz": 0.404, "highest_NQR_line_MHz": 0.082}, "Ag": {"Vzz_1e21_V_per_m2": -10.4, "asymmetry": 0.68}, "La": {"Vzz_1e21_V_per_m2": -1.1, "asymmetry": 0.69, "isotope": "139La", "quadrupole_coupling_size_MHz": 5.46, "highest_NQR_line_MHz": 1.11}, "Br1": {"Vzz_1e21_V_per_m2": 11.1, "asymmetry": 0.56, "Vzz_axis": "at 31° to its shortest bond (to Ag)", "isotope": "79Br", "quadrupole_coupling_size_MHz": 82.6, "highest_NQR_line_MHz": 43.4}, "Br2": {"Vzz_1e21_V_per_m2": 13.3, "asymmetry": 0.45, "Vzz_axis": "towards a neighbouring Ag", "isotope": "79Br", "quadrupole_coupling_size_MHz": 99.1, "highest_NQR_line_MHz": 51.2}}}, "ground_state": {"method": "r²SCAN+rVV10", "program": "dft", "energy_above_hull_meV_per_atom": 97, "magnetic_order": "none"}, "notes_on_the_results": {"notes": ["By Löwdin's projections, Br1's p orbital along the axis of Vzz holds 1.77 electrons, and the two across it 1.84 each on average; Br2's p orbital along the axis of Vzz holds 1.76 electrons, and the two across it 1.84 each on average. These counts move charge from anions to cations, so they compare only between sites with like neighbours, and to about 0.03 electron. In our tests an imbalance of under 0.2 electron followed the gradient poorly.", "The remaining notes are on the crystal's structure and ground state.", "The crystal's relaxation began in space group C2/c with 20 atoms in the primitive cell, and ended within 0.03 Å of the higher symmetry of space group C2/m."]}, "run_times": {"this_property": ["r²SCAN+rVV10 single point with electric field gradients (10 atoms, 120 k-points): 9 s on 16 vCPUs (Intel Xeon).", "r²SCAN+rVV10 single point (10 atoms, 120 k-points): 14 s on 16 vCPUs (Intel Xeon).", "Together these used 6.1 vCPU-minutes."]}}